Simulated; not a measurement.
{"formula": "Ca3SbP", "space_group": "Pmma", "property": "band gap", "method": {"name": "HSE06, without phonons or spin–orbit coupling, but for the values that name the coupling", "program": "dft", "known_error": "In our tests on 27 semiconductors to which it gave under 1 eV, HSE06 missed the measured gap by 0.2 eV on average."}, "notes": ["The change that spin–orbit coupling makes to the gap is from HSE06 made self-consistent with it."], "caution": "Some of these results are doubtful; see the notes after them.", "values": {"band_gap_eV": 0.11, "gap_type": "direct", "valence_top_at": "Γ", "conduction_bottom_at": "Γ", "least_direct_gap_eV": 0.11, "band_gap_with_spin_orbit_eV": 0.09, "least_direct_gap_with_spin_orbit_eV": 0.09}, "structure": {"cell": {"a": 6.565, "b": 5.324, "c": 8.377}, "sites": [["Ca", "2a", 0, 0, 0], ["Ca", "2e", 0.25, 0, 0.3771], ["Ca", "2f", 0.25, 0.5, 0.7659], ["Sb", "2f", 0.25, 0.5, 0.162], ["P", "2e", 0.25, 0, 0.7061]], "relaxed_in": "r²SCAN+rVV10", "starting_structure": "a calculated one from the Alexandria database"}, "ground_state": {"method": "r²SCAN+rVV10", "program": "dft", "energy_above_hull_meV_per_atom": 57, "band_gap_eV": 0.0, "band_gap_with_spin_orbit_eV": 0.0, "magnetic_order": "none"}, "notes_on_the_results": {"notes": ["In so narrow a gap the coupling may have inverted the bands, which this calculation doesn't check.", "The remaining notes are on the crystal's structure and ground state.", "The crystal lies 57 meV per atom above another structure of this formula, one from Alexandria in space group Pnma.", "The ground state's bands, in r²SCAN+rVV10, touch or overlap only slightly, and that functional can close a real gap."]}, "run_times": {"this_property": ["HSE06 single point with band energies, 10 runs (10 atoms): from 12 s (18 k-points, bands at 5 k-points) to 30 s (60 k-points, bands at 5 k-points) on 16 vCPUs (Intel Xeon), summing to 3.6 min.", "HSE06+SOC single point with band energies, 3 runs (10 atoms, 36 k-points): from 1.7 min to 3.0 min (both of those: bands at 5 k-points) on 16 vCPUs, summing to 6.9 min.", "Together these used 2.8 vCPU-hours."]}}